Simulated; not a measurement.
{"formula": "CeAuSn", "space_group": "P6_3mc", "property": "band gap and magnetic moments under pressure", "method": {"name": "r²SCAN, from cells of slightly less and more volume with the shape and atoms relaxed, at 0 K", "program": "dft", "known_error": "In our tests of r²SCAN on nine mostly stiff crystals without moments, the gap's dE/d ln V was on average 1.0 eV from the measured one and its dE/dP 7 meV per GPa, though a soft crystal's error per GPa can be many times that, and those tests say nothing of a magnet's slopes."}, "notes": ["The remaining notes are on the crystal's structure and ground state.", "r²SCAN leaves the 4f electron of trivalent Ce at the Fermi level, which can make an insulator a metal. A partly filled 4f shell has several states in r²SCAN, and a calculation can end in one that is up to 0.1 eV per atom above the lowest.", "The ground state's two gaps alone don't show whether spin–orbit coupling has inverted the bands.", "In our tests on intermetallic compounds and pnictides of trivalent Ce, HSE06 closed so narrow a gap in about half, and widened it in most others. So the gap in r²SCAN can be too wide as well as too narrow, and the crystal may be a metal.", "r²SCAN can choose the wrong magnetic order, or give one to a crystal that really has none."], "caution": "Some of these results are doubtful; see the notes after them.", "values": {"gap_slope_with_pressure_meV_per_GPa": 2.4, "gap_slope_with_log_volume_eV": -0.18, "least_direct_gap_slope_with_log_volume_eV": -0.18, "log_moment_slope_with_log_volume": -0.02, "hydrostatic_bulk_modulus_GPa": 73.5}, "structure": {"cell": {"a": 4.76, "c": 7.773}, "sites": [["Ce", "2a", 0, 0, 0], ["Au", "2b", "1/3", "2/3", 0.1907], ["Sn", "2b", "1/3", "2/3", 0.7768]], "relaxed_in": "r²SCAN", "starting_structure": "a measured one from the Crystallography Open Database"}, "ground_state": {"method": "r²SCAN", "program": "dft", "energy_above_hull_meV_per_atom": 0, "band_gap_eV": 0.11, "band_gap_with_spin_orbit_eV": 0.09, "magnetic_order": "antiferromagnetic", "kind_of_order_is_decided_in_this_method": false}, "notes_on_the_results": {"notes": ["With 1% less and more volume (steps of 0.01 in ln V), and the shape and atoms relaxed, in the same magnetic order, the pressure changes by +0.75 and −0.72 GPa, which is a bulk modulus of 73.5 GPa. Each 1% of volume changes a by 0.20% and c by 0.60%.", "The r²SCAN gap changes by +2 meV when squeezed and by −2 meV when stretched, so dE/d ln V is −0.18 eV and dE/dP is 2.4 meV per GPa.", "The gap stays direct, so the least direct gap has nearly the same slope.", "The integral of the spin density's size, which is 0.40 μB per atom, changes by +0.02% when squeezed and by −0.01% when stretched, so d ln m/d ln V is −0.02.", "A slope of under 1 eV in the volume is within the method's error, so even its sign is unsure.", "Spin–orbit coupling may invert the bands, and these values, which leave it out, could then be far off.", "The remaining notes are on the crystal's structure and ground state.", "The magnetic order is undecided, since the states that were compared may fill their orbitals differently."]}, "run_times": {"this_property": ["r²SCAN relaxation in a fixed cell, 6 runs (12 atoms, 128 k-points, spin-polarised): from 71 s (1 step) to 4.6 min (4 steps) on 16 vCPUs (AMD EPYC), summing to 16 min.", "r²SCAN single point with band energies, 3 runs (12 atoms, 128 k-points, bands at 111 k-points, spin-polarised): 2.3 to 2.9 min each on 16 vCPUs (AMD EPYC), summing to 7.7 min.", "Together these used 6.4 vCPU-hours."]}}